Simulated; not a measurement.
{"formula": "Na2MnCr2Se6", "space_group": "C2/m", "property": "band gap", "method": {"name": "HSE06, without phonons or spin–orbit coupling", "program": "dft", "known_error": "In our tests on 44 magnetic insulators of 3d metals, HSE06 missed the measured gap, mostly an edge of absorption, by 0.7 eV on average, and was usually too wide."}, "notes": ["The least direct gap is taken within one spin.", "HSE06's band edges were sought on its k-mesh, at points where the ground state's bands lie at or near their edges, and where its own levels pointed to a narrower gap. So a place that symmetry doesn't fix is usually taken from those bands, and is only rough.", "HSE06 can open a false gap in a magnetic chalcogenide, pnictide or intermetallic compound of V, Cr, Fe, Co or Ni that is really a metal, or make a real gap far too wide: in one of our tests three times the measured one.", "Coordinates of k are in the reciprocal axes of the conventional cell.", "The remaining notes are on the crystal's structure and ground state.", "r²SCAN can choose the wrong magnetic order, or give one to a crystal that really has none."], "caution": "The crystal's structure or ground state is in some doubt; see the notes after the results.", "structure": {"cell": {"a": 6.389, "b": 11.05, "c": 7.239, "beta": 106.98}, "sites": [["Na", "4g", 0, 0.1656, 0], ["Mn", "2c", 0, 0, 0.5], ["Cr", "4h", 0, 0.3323, 0.5], ["Se", "4i", 0.2633, 0, 0.3011], ["Se", "8j", 0.2307, 0.1645, 0.6985]], "relaxed_in": "r²SCAN", "starting_structure": "a calculated one, made by putting other elements into a structure from the Materials Project or the Crystallography Open Database and relaxing it with the learned potential PET-OMat"}, "values": {"band_gap_eV": 0.3, "gap_type": "indirect", "valence_top_at": "Γ", "conduction_bottom_at": "near k = (0.28, 0.7, 0.25)", "least_direct_gap_eV": 0.59, "least_direct_gap_at": "near k = (0.08, 0, 0.29)"}, "ground_state": {"method": "r²SCAN", "program": "dft", "energy_above_hull_meV_per_atom": 3, "band_gap_eV": 0.27, "magnetic_order": "ferromagnetic", "kind_of_order_is_decided_in_this_method": false}, "notes_on_the_results": {"notes": ["Both edges belong to the majority spin.", "The remaining notes are on the crystal's structure and ground state.", "The magnetic order is undecided, since the lowest states are too close to rank with confidence.", "The gap depends on the order: in r²SCAN and on the same k-points, another state, with opposed spins and no net moment, has a gap that is 0.14 eV wider.", "Calculated moments can open a gap as narrow as this crystal's in one that is really a metal, as r²SCAN's do in TaSe₂, though a real gap may also be wider."]}, "run_times": {"this_property": ["HSE06 single point with band energies, 4 runs (11 atoms, 30 k-points, spin-polarised): from 74 s (bands at 7 k-points) to 1.8 min (bands at 10 k-points) on 16 vCPUs (Intel Xeon), summing to 5.7 min.", "PBEsol+U single point, 6 runs (11 atoms, 12 k-points, spin-polarised): 9 to 17 s each on 4 vCPUs (Intel Xeon), summing to 77 s.", "PBEsol+U search for the lowest filling of the orbitals (11 atoms, 12 k-points, spin-polarised, light settings): 17 s on 4 vCPUs (Intel Xeon).", "Together these used 97 vCPU-minutes."]}}